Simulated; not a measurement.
{"formula": "Y2FePtC", "space_group": "P4/mmm", "property": "optical response and colour of a metal", "method": {"name": "r²SCAN", "program": "dft", "known_error": "In our tests on 21 metals, its reflectance near 633 nm missed the measured one by 4 percentage points in the median, but by 19 to 28 in copper, TiN and AuAl₂, and in an earlier test by 38 in VN."}, "notes": ["The spectrum is that of independent particles, without local fields or spin–orbit coupling. The free electrons' damping isn't calculated, but taken as 0.1 eV. The transitions between bands are smeared by 0.1 eV, and their lifetimes, which would smooth peaks and dips, are left out.", "A reflectance is a flat surface's at normal incidence, and the colour is that of its mirror reflection in daylight. They and ε are means over polarisations. The film is free-standing and has that mean ε, and the sunlight is AM1.5G. The sphere is far smaller than the wavelength, and a value for a range is a mean over photon energy.", "These are the figures of the magnetic order that is given, and can change much with that order. The plasma energy and colour can be far off if the moments are false.", "The lowest plasmon is taken as the first energy at which ε₁ rises through zero with an ε₂ under 2, or under 5 if that zero is sharp. The strongest peak of energy loss can lie far higher.", "The remaining notes are on the crystal's structure and ground state.", "r²SCAN puts the magnetic metals Cr, Fe and Co too low in energy beside many of their compounds, so one that has been made can seem unstable, most of all where that element is among its competing phases.", "r²SCAN can give a metal moments that are too large, or that the real one lacks, and can choose the wrong order."], "structure": {"cell": {"a": 4.935, "c": 3.685}, "sites": [["Y", "2e", 0, 0.5, 0.5], ["Fe", "1a", 0, 0, 0], ["Pt", "1c", 0.5, 0.5, 0], ["C", "1b", 0, 0, 0.5]], "relaxed_in": "r²SCAN", "starting_structure": "a calculated one from the Alexandria database"}, "values": {"unscreened_plasma_energy_of_free_electrons_eV": 3.6, "least_unscreened_plasma_energy_over_polarisations_eV": 2.98, "polarisation_of_plasmon_and_onset": "along c", "lowest_plasmon_eV": 7.43, "interband_onset_eV": null, "reflectance_percent": {"450 nm": 45, "550 nm": 47, "633 nm": 49, "650 nm": 49}, "permittivity_at_633_nm": {"ε1": 2.3, "ε2": 17}, "interband_ε2": {"0.5 eV": 43, "0.75 eV": 22, "1 eV": 21, "1.25 eV": 17, "1.5 eV": 17, "2 eV": 16, "3 eV": 11, "5 eV": 6.3}, "colour_CIELAB": {"L*": 75, "a*": -2, "b*": 2, "C*": 3}, "sunlight_absorbed_by_an_opaque_piece_percent": 49, "daylight_through_a_10_nm_film_percent": 27, "width_of_hyperbolic_range_eV": 0.0, "absorption_of_a_small_sphere_in_water_um2_per_um3": {"400 to 700 nm": 18, "700 to 1350 nm": 7.0}, "mean_interband_ε2_from_800_to_2500_nm": 22}, "ground_state": {"method": "r²SCAN", "program": "dft", "energy_above_hull_meV_per_atom": 62, "magnetic_order": "antiferromagnetic"}, "notes_on_the_results": {"notes": ["The free electrons' plasma energy is 3.60 eV (3.0 across c and 4.6 along c). The plasmon is given for light polarised along c, where the crystal conducts best. That polarisation's ε₁ first rises through zero at 1.19 eV, but with an ε₂ of 12 that is too damped to count as a plasmon. The lowest zero that is sharp, or has little loss, is the plasmon at 7.43 eV. By axis, the lowest plasmons are: none under 8 eV (a zero at 1.04 eV is too damped) across c and 7.43 eV (a zero at 1.19 eV is too damped) along c.", "For light polarised along c, the ε₂ of the transitions between bands is already over 1 at 0.3 eV, the lowest energy that is looked at, so no onset is given. A clear window, in which it stays under 1 just above the plasmon, is looked for only where the plasmon lies under 5 eV.", "At 633 nm, depending on the polarisation, it reflects 47% across c and 53% along c, a contrast of 6 points.", "The absorption of a small sphere of it in water has no strong, clear peak between 0.5 and 5 eV, but rises to 66 μm² per μm³ by 5 eV. The sphere's plasmon needs ε₁ near −3.5 and a small ε₂.", "From 4.33 eV to 6.35 eV, ε₁ is negative for one polarisation and positive for another, and that is the widest of several such stretches. But to count as hyperbolic it has to be larger in size than ε₂ in both, and no such range is 0.05 eV wide. Within that stretch it comes nearest at 5.72 eV, where ε is 0.99 + 5.9i across c and −1.9 + 6.7i along c."]}, "run_times": {"this_property": ["r²SCAN single point with independent-particle optics (10 atoms, 490 k-points, 245-point k-mesh for the optics, 154 bands, k·p interpolation between the k-points, spin-polarised): 48 s on 16 vCPUs (Intel Xeon)."]}}